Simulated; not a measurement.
{"formula": "CaZn2MnF8", "space_group": "I-4", "property": "dielectric response", "method": {"name": "r²SCAN+U (U = 1.7 eV on Mn) finite displacements for the vibrations and the Born charges, by forces and Berry phases, and HSE06 perturbation theory for the electronic permittivity, at 0 K, in its magnetic order", "program": "dft", "known_error": "In our tests of this method on magnetic insulators in which HSE06 gave a value, most of them with a U, the electronic permittivity was typically 5% from the measured one (12 crystals, whose mean errors reached 10%), and the static one typically 7% (15, many measured at room temperature, whose mean errors reached 21%)."}, "notes": ["Perturbation theory here doesn't take r²SCAN with spin, so the electronic permittivity is HSE06's, on the same structure.", "The indices and the reflectance, at normal incidence, hold well below the gap and above the vibrations, and the polarisability is by Clausius and Mossotti's relation. A single permittivity is a mean over directions, and the single index and the reflectance follow from the mean electronic permittivity. The principal indices are listed lowest first, and the birefringence is their spread.", "Tensors have x along a and y in the plane of a and b, and a Born tensor is that of the atom at its site's listed position, with a row for each direction of the field. An element's sites are numbered in the structure's order.", "The listed frequencies are harmonic, at Γ and transverse, with each degenerate set given once. Stability away from Γ wasn't calculated.", "The static permittivity is for a cell that keeps its shape, so it leaves out any part from a piezoelectric strain.", "The remaining notes are on the crystal's structure and ground state.", "In our tests on five chlorides and bromides, the gap in r²SCAN with a U was up to 1.5 eV too narrow. We have tested no fluoride, whose gap may be several eV too narrow.", "r²SCAN+U can choose the wrong magnetic order, or give one to a crystal that really has none."], "caution": "Some of these results are doubtful; see the notes after them.", "values": {"static_permittivity": 18.6, "electronic_permittivity": 2.28, "ionic_permittivity": 16.4, "refractive_index": 1.51, "principal_refractive_indices": [1.504, 1.514, 1.514], "birefringence": 0.01, "reflectance_below_the_gap": 0.041, "electronic_polarisability_Å3_per_formula_unit": 10.3, "static_permittivity_tensor": [[19.5, 0, 0], [0, 19.5, 0], [0, 0, 17.0]], "electronic_permittivity_tensor": [[2.29, 0, 0], [0, 2.29, 0], [0, 0, 2.26]], "born_charges_e": [{"site": "Ca", "mean": 2.4, "tensor": [[2.38, 0.02, 0], [-0.02, 2.38, 0], [0, 0, 2.45]]}, {"site": "Zn1", "mean": 2.18, "tensor": [[2.19, -0.03, 0], [0.03, 2.19, 0], [0, 0, 2.15]]}, {"site": "Zn2", "mean": 2.18, "tensor": [[2.27, -0.01, 0], [0.01, 2.27, 0], [0, 0, 2.0]]}, {"site": "Mn", "mean": 2.45, "tensor": [[2.44, 0.02, 0], [-0.02, 2.44, 0], [0, 0, 2.46]]}, {"site": "F1", "mean": -1.16, "tensor": [[-1.12, -0.17, 0.03], [-0.17, -1.19, -0.19], [0.02, -0.21, -1.16]]}, {"site": "F2", "mean": -1.15, "tensor": [[-1.15, -0.24, -0.03], [-0.23, -1.19, 0.12], [-0.02, 0.16, -1.11]]}], "infrared_active_frequencies_cm-1": [50, 67, 79, 132, 179, 180, 200, 217, 230, 247, 277, 295, 311, 325, 405, 411, 439, 466], "permittivity_that_each_adds": [2.81, 9.56, 0.49, 0.02, 0.2, 0.67, 0.22, 0.14, 0.23, 0.05, 0.57, 0.48, 0.15, 0.15, 0.04, 0.58, 0.0, 0.0], "other_optical_frequencies_cm-1": [134, 168, 194, 378, 466, 484], "highest_polar_longitudinal_frequency_cm-1": 523}, "structure": {"cell": {"a": 5.18, "c": 10.783}, "sites": [["Ca", "2a", 0, 0, 0], ["Zn", "2b", 0, 0, 0.5], ["Zn", "2c", 0, 0.5, 0.25], ["Mn", "2d", 0, 0.5, 0.75], ["F", "8g", 0.1806, 0.2619, 0.5928], ["F", "8g", 0.1931, 0.7624, 0.1627]], "relaxed_in": "r²SCAN+U (U = 1.7 eV on Mn)", "starting_structure": "a calculated one from the Alexandria database"}, "ground_state": {"method": "r²SCAN+U", "program": "dft", "energy_above_hull_meV_per_atom": 27, "magnetic_order": "ferromagnetic", "kind_of_order_is_decided_in_this_method": false}, "notes_on_the_results": {"notes": ["Of the 16.4 that the ions add to the mean permittivity, 9.56 comes from the vibration at 67 cm⁻¹ (kinetic energy 82% F and 17% Zn) and 2.81 from that at 50 cm⁻¹ (54% F and 38% Zn). The polar vibrations' mean frequency, weighted by what each adds and taken over inverse squares, is 69 cm⁻¹.", "The lowest optical vibration's kinetic energy is 54% F and 38% Zn, and the highest one's 100% F.", "The stiffness against its softest strain is too small, or too uncertain, to tell whether the structure is mechanically stable.", "For comparison, the crystal was relaxed again and calculated wholly in PBEsol, with a U of 3.9 eV on Mn. Its volume there is 0.2% larger. Its gap on the k-mesh is then 3.88 eV. That gives a mean electronic permittivity of 2.54 and a static one of 18.2, with the lowest vibration at 55 cm⁻¹. That relaxation, and any run in PBEsol with phonons or Berry phases, count in this record's times, but not in its values.", "The remaining notes are on the crystal's structure and ground state.", "The magnetic order is undecided, since the lowest states are too close to rank with confidence.", "The gap depends on the order: in r²SCAN+U and on the same k-points, another state, with opposed spins and no net moment, has a gap that is 0.17 eV wider."]}, "run_times": {"this_property": ["r²SCAN+U finite-difference Γ-point phonons with their ground state (12 atoms, 75 k-points, spin-polarised): 71 s on 16 vCPUs (AMD EPYC).", "r²SCAN+U single point with Berry-phase polarisation, 5 runs (12 atoms, 5×5×5 k-mesh, spin-polarised): 8 to 32 s each on 4 vCPUs (AMD EPYC), summing to 1.9 min.", "r²SCAN+U single point with Berry-phase polarisation, 16 runs (12 atoms, 5×5×5 k-mesh, spin-polarised): 9 to 15 s each on 16 vCPUs (AMD EPYC), summing to 3.0 min.", "HSE06 single point (12 atoms, 16 k-points, spin-polarised): 16 s on 16 vCPUs (AMD EPYC).", "HSE06 DFPT permittivity and Born charges with their ground state (12 atoms, 16 k-points, further k-points of its own for the field's response, spin-polarised): 78 s on 16 vCPUs (AMD EPYC).", "PBEsol+U single point, 2 runs (12 atoms, spin-polarised): 5 s (75 k-points) and 13 s (245 k-points) on 4 vCPUs (AMD EPYC).", "PBEsol+U relaxation (12 atoms, 75 k-points, spin-polarised, 5 steps): 12 s on 4 vCPUs (AMD EPYC).", "PBEsol+U single point with band energies (12 atoms, 245 k-points, bands at 81 k-points, spin-polarised): 14 s on 16 vCPUs (AMD EPYC).", "PBEsol+U single point with band energies (12 atoms, 245 k-points, bands at 26 k-points, spin-polarised): 13 s on 4 vCPUs (AMD EPYC).", "PBEsol+U DFPT Γ-point phonons, permittivity and Born charges with their ground state (12 atoms, 75 k-points, further k-points of its own for the field's response, spin-polarised): 41 s on 16 vCPUs (AMD EPYC).", "Together these used 2.0 vCPU-hours."]}}